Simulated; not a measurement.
{"formula": "Na8TiP4", "space_group": "Fd-3m", "property": "band gap under pressure", "method": {"name": "r²SCAN, from cells of slightly less and more volume with the shape and atoms relaxed, at 0 K", "program": "dft", "known_error": "In our tests of r²SCAN on nine mostly stiff crystals without moments, the gap's dE/d ln V was on average 1.0 eV from the measured one and its dE/dP 7 meV per GPa, though a soft crystal's error per GPa can be many times that."}, "notes": ["The remaining notes are on the crystal's structure and ground state.", "The gap in r²SCAN is typically 20 to 30% too narrow, by our tests."], "caution": "Some of these results are doubtful; see the notes after them.", "values": {"gap_slope_with_pressure_meV_per_GPa": 36.2, "gap_slope_with_log_volume_eV": -1.1, "least_direct_gap_slope_with_log_volume_eV": null, "hydrostatic_bulk_modulus_GPa": 30.3}, "structure": {"origin_choice": 2, "cell": {"a": 13.389}, "sites": [["Na", "16c", 0, 0, 0], ["Na", "48f", 0.4044, 0.125, 0.125], ["Ti", "8a", 0.125, 0.125, 0.125], ["P", "32e", 0.229, 0.229, 0.229]], "relaxed_in": "r²SCAN", "starting_structure": "a guess, made by putting other elements into another crystal's structure, and relaxing or resizing it with learned potentials"}, "ground_state": {"method": "r²SCAN", "program": "dft", "energy_above_hull_meV_per_atom": 0, "band_gap_eV": 1.73, "magnetic_order": "none"}, "notes_on_the_results": {"notes": ["With 2% less and more volume (steps of 0.02 in ln V), and the shape and atoms relaxed, the pressure changes by +0.64 and −0.57 GPa, which is a bulk modulus of 30.3 GPa.", "The r²SCAN gap changes by +23 meV when squeezed and by −21 meV when stretched, so dE/d ln V is −1.10 eV and dE/dP is 36.2 meV per GPa.", "The least direct gap changes by +23 meV when squeezed and by −35 meV when stretched. Those make no single slope. The squeezed side alone gives a dE/d ln V of −1.15 eV and the stretched side −1.74, and neither counts as a result."]}, "run_times": {"this_property": ["r²SCAN relaxation in a fixed cell, 3 runs (26 atoms, 4×4×4 k-mesh): from 5 s (2 steps) to 16 s (4 steps) on 16 vCPUs, summing to 28 s.", "r²SCAN single point with band energies, 3 runs (26 atoms, 16 k-points): from 3 s to 9 s (both of those: bands at 18 k-points) on 16 vCPUs, summing to 20 s.", "Together these used 13 vCPU-minutes."]}}